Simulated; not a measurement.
{"what": "The passage of one Sr atom through monolayer 1T-HfSe₂ with no defect.", "series": ["Metals through monolayer 1T-HfSe₂ with no defect (the metal changes)", "Sr through openings in monolayer 1T-HfSe₂ (the opening changes)", "Sr through sheets with no defect (the sheet changes)"], "method": "Plane-wave PAW DFT in our DFT code, with a smooth cutoff about 450 eV, Gaussian smearing of 0.01 eV, a dipole correction and a search for lower electronic states at each minimum and top. Structures, and every value that names no other method, are from r²SCAN+rVV10 on Γ alone, at its own lattice constant. The values of HSE06+rVV10, rev-vdW-DF2, RPBE are single points at those structures, and not their own minima or saddles. HSE06's rVV10 has our DFT code's own fitted damping. RPBE has no dispersion. Each value under energies includes the change that r²SCAN+rVV10 gave on a Γ-centred 3×3 k-mesh. The periodic cell is neutral, with one guest, and the sheet free-standing, with no substrate, metal film or field. Energies are static, with no zero-point or thermal terms, and with collinear spin and no spin–orbit coupling.", "search": "The learned potential PET-MAD-S 1.6 proposed the structures: it dropped the atom on up to ten spots of each face (or of one, where they're alike) and put it at 16 random places in the sheet, all within 2.5 Å of the cell's middle, and relaxed 5 ways through, of which 2 had their minima relaxed in DFT. The minima and tops given here were then relaxed in r²SCAN+rVV10, with every atom free and the cell fixed, the tops by a climbing elastic band. The atom was also dropped on any of the usual sites that those lacked in r²SCAN+rVV10 itself. The path is the lowest over all those hops, which may be joined through copies by symmetry. Hops that looked far lower than the highest weren't climbed. No path was tried on which the atom stays behind in place of one of the sheet's, so a lower route may exist.", "lab_check": "The barriers are unchecked, as we found no measured one for a metal's passage through a known opening. Against related measurements, mostly on supported sheets or bulk crystals, r²SCAN+rVV10 missed two of our marks. Taking a top under the free atom's energy plus 0.3 eV as passable, it gave 4 of 5 reported outcomes (3 of them inferred with DFT's help), but not the only one that was blocked, Au at bilayer silica. For K on graphene it gave a binding 46% (0.46 eV) stronger, and a height just over 7% lower, than those on graphite, against marks of 25% and 7%. It met our marks on 6 bond lengths in graphene's holes (1.2% off on average; 4 are EXAFS fits of N-doped carbon powders) and on adatoms' sites and magnetism (5 of 6 right, but not Co's site).", "known_errors": "The search can miss a lower path or minimum. A second one, with other random starts and twice the effort, moved 5 of 58 random cases' barriers by over 0.1 eV: one down by 0.4 eV (53%), and four up by 8 to 14%. Another learned potential led DFT to a barrier over 0.1 eV lower in 2 of 27 (by 4 to 5%), and to such a deeper minimum in 1 of 28 (by 7% of its binding). Cells about twice as large moved 10 barriers by 0.05 eV on average (1.5% of their mean, but 45% of the smallest), and their binding energies by up to 7%, though the cases that depend most on the k-mesh weren't among them. In 4 cases VASP, on the same structures, differed by up to 0.02 eV in the barrier (at most 8%) and up to 0.13 eV in the binding energy (29% of that one).", "definitions": "A minimum counts if the guest has pulled none of the sheet's atoms from its place, or else only where no other was found. A landing is the lowest such one that an atom dropped from that side relaxed into, which can lie within the sheet, or at which the proposed paths stopped at over 2.1 Å from the middle on that side, if the way from there has the same top. A barrier is the path's top over that landing, so it leaves out the energy to get away again afterwards. The binding energy is the free atom's and the empty sheet's, less that of the deepest minimum that counts, which needn't lie on the path. A height is over the sheet's middle plane, as that lies about the atom. The solid metal is fcc Sr.", "doubts": ["Some of these results are doubtful; see the notes after them."], "empty_sheet": {"cell": "Hf16Se32", "unstrained_lattice_constant_A": 3.755, "faces_are_alike": true, "widest_straight_channel_radius_to_the_nuclei_A": 1.24, "cell_moment_muB": {"r²SCAN+rVV10": 0.0, "HSE06+rVV10": 0.0, "rev-vdW-DF2": 0.0, "RPBE": 0.0}, "highest_filled_and_lowest_empty_level_from_the_upper_vacuum_eV": {"r²SCAN+rVV10": [-5.88, -4.96], "HSE06+rVV10": [-6.13, -4.84]}}, "free_atom_moment_muB": {"r²SCAN+rVV10": 0.0, "HSE06+rVV10": 0.0, "rev-vdW-DF2": 0.0, "RPBE": 0.0}, "energies": {"barrier_from_above_eV": {"r²SCAN+rVV10": 5.37, "HSE06+rVV10": 5.35, "rev-vdW-DF2": 4.72, "RPBE": 4.61}, "binding_energy_eV": {"r²SCAN+rVV10": 3.46, "HSE06+rVV10": 3.17, "rev-vdW-DF2": 3.15, "RPBE": 2.68}, "top_over_the_free_atom_eV": {"r²SCAN+rVV10": 1.92, "HSE06+rVV10": 2.17, "rev-vdW-DF2": 1.57, "RPBE": 1.93}, "deepest_minimum_over_the_solid_metal_eV": {"r²SCAN+rVV10": -1.48}, "top_over_the_solid_metal_eV": {"r²SCAN+rVV10": 3.89}}, "agreement": {"barrier_from_above": "The 4 functionals span 0.76 eV (14% of r²SCAN+rVV10's value), and agree on the sign.", "binding_energy": "The 4 functionals span 0.78 eV (23% of r²SCAN+rVV10's value), and agree on the sign.", "top_over_the_free_atom": "The 4 functionals span 0.60 eV (31% of r²SCAN+rVV10's value), and agree on the sign."}, "rates": {"about": "log₁₀ of the passages a second of an atom at the upper landing, by Arrhenius's law with an assumed, and not calculated, attempt frequency of 10¹³ per second. It leaves out getting away on the far side, and the atom's leaving by easier ways.", "at_100_C": {"r²SCAN+rVV10": -59.5, "HSE06+rVV10": -59.3, "rev-vdW-DF2": -50.7, "RPBE": -49.3, "spread_in_decades": 10.3}, "at_400_C": {"r²SCAN+rVV10": -27.2, "HSE06+rVV10": -27.1, "rev-vdW-DF2": -22.3, "RPBE": -21.5, "spread_in_decades": 5.7}}, "landing_from_above": {"height_A": 3.34, "nearest_neighbours_A": {"Se": [2.84, 2.84, 2.84]}, "guest_hirshfeld_moment_muB": 0.02, "guest_bader_charge_e": 1.54, "largest_move_of_a_sheet_atom_A": 0.11, "cell_moment_muB": {"r²SCAN+rVV10": 2.0, "HSE06+rVV10": 2.0, "rev-vdW-DF2": 2.0, "RPBE": 2.0}, "about_the_moments": "On the finer k-mesh r²SCAN+rVV10 gives the cell 0.0 μB, so these moments, and the splitting of any levels, come partly from the coarser one.", "highest_filled_and_lowest_empty_level_from_the_upper_vacuum_eV": {"r²SCAN+rVV10": [-3.72, -3.63], "HSE06+rVV10": [-3.77, -3.52]}}, "top_of_the_path": {"height_A": -0.28, "nearest_neighbours_A": {"Se": [2.87, 2.94, 3.04, 3.07, 3.16, 3.25], "Hf": [2.93, 3.01, 3.61, 3.62]}, "guest_hirshfeld_moment_muB": 0.08, "guest_bader_charge_e": 1.36, "sheet_bonds_opened": ["Hf–Se from 2.67 to 5.32 Å", "Hf–Se from 2.67 to 5.30 Å", "Hf–Se from 2.67 to 4.16 Å"], "largest_move_of_a_sheet_atom_A": 1.71, "cell_moment_muB": {"r²SCAN+rVV10": 2.0, "HSE06+rVV10": 2.0, "rev-vdW-DF2": 2.0, "RPBE": 2.0}, "about_the_moments": "On the finer k-mesh r²SCAN+rVV10 gives the cell 1.11 μB, so these moments, and the splitting of any levels, come partly from the coarser one.", "highest_filled_and_lowest_empty_level_from_the_upper_vacuum_eV": {"r²SCAN+rVV10": [-4.99, -4.8], "HSE06+rVV10": [-5.05, -4.67]}, "energy_of_bending_the_sheet_alone_eV": 4.94}, "path": {"about": "From above to below, in r²SCAN+rVV10, without the finer mesh. Energies count from the landing from above, and the images' include the smearing's entropy.", "steps": [{"minimum_eV": 0.0, "height_A": 3.34, "nearest_neighbours_A": {"Se": [2.84, 2.84, 2.84]}}, {"hop": "climbed", "top_eV": 4.71, "images_height_A": [3.34, 3.54, 3.45, 1.64, -0.28, -1.94, -3.36, -3.53, -3.34], "images_eV": [0.0, 0.16, 1.98, 4.09, 4.71, 3.75, 1.79, 0.2, 0.0], "images_cell_moment_muB": [2.0, 2.0, 2.0, 2.0, 2.0, 2.0, 2.0, 2.0, 2.0]}, {"minimum_eV": 0.0, "height_A": -3.34, "nearest_neighbours_A": {"Se": [2.84, 2.84, 2.84]}}]}, "structures": {"about": "Cartesian positions in Å, from r²SCAN+rVV10, of the guest and of 24 of the sheet's atoms about its way.", "cell": [[15.019, 0.0, 0.0], [-7.51, 13.007, 0.0], [0.0, 0.0, 17.0]], "empty": ["Hf -0.94 1.63 0.00", "Se 0.94 0.54 1.56", "Se -0.94 -0.54 -1.55", "Se -0.94 3.79 1.56", "Se -2.82 2.71 -1.56", "Hf 0.94 -1.63 0.00", "Se 2.82 -2.71 1.55", "Se 0.94 -3.79 -1.56", "Hf 2.81 1.63 0.00", "Se 4.69 0.54 1.56", "Se 2.82 -0.54 -1.56", "Hf 0.94 4.88 0.00", "Se 2.82 3.79 1.55", "Se 0.94 2.71 -1.56", "Hf 4.69 -1.62 0.00", "Se 4.69 2.71 -1.56", "Se -4.69 -2.71 1.56", "Hf -4.69 1.62 0.00", "Se -2.82 0.54 1.56", "Se -4.69 -0.54 -1.56", "Hf -0.94 -4.88 0.00", "Hf -2.82 -1.62 0.00", "Se -0.94 -2.71 1.56", "Se -2.82 -3.79 -1.55"], "landing_from_above": ["Sr -0.94 -0.54 3.33", "Hf -0.94 1.69 -0.08", "Se 0.98 0.57 1.55", "Se -0.94 -0.54 -1.52", "Se -0.94 3.78 1.56", "Se -2.83 2.71 -1.57", "Hf 0.99 -1.66 -0.08", "Se 2.80 -2.70 1.56", "Se 0.93 -3.81 -1.57", "Hf 2.90 1.67 -0.04", "Se 4.68 0.54 1.58", "Se 2.83 -0.53 -1.57", "Hf 0.95 4.90 0.01", "Se 2.81 3.78 1.58", "Se 0.96 2.71 -1.57", "Hf 4.71 -1.63 0.01", "Se 4.73 2.73 -1.57", "Se -4.68 -2.70 1.56", "Hf -4.78 1.67 -0.04", "Se -2.86 0.57 1.55", "Se -4.70 -0.53 -1.57", "Hf -0.94 -4.98 -0.04", "Hf -2.87 -1.66 -0.08", "Se -0.94 -2.76 1.55", "Se -2.81 -3.81 -1.57"], "top_of_the_path": ["Sr 0.19 0.09 -0.31", "Hf -0.97 2.35 1.30", "Se 0.94 1.02 2.48", "Se -1.05 -1.24 -2.62", "Se -1.08 4.56 2.40", "Se -2.41 2.75 -0.96", "Hf 0.98 -2.48 -1.49", "Se 2.46 -2.68 0.81", "Se 1.01 -4.75 -2.38", "Hf 2.84 2.11 1.07", "Se 4.64 0.28 1.57", "Se 2.72 -0.61 -2.07", "Hf 0.94 5.26 0.56", "Se 2.96 4.32 2.24", "Se 0.92 2.85 -0.58", "Hf 4.52 -1.60 -0.43", "Se 4.38 2.68 -1.06", "Se -4.52 -2.59 1.23", "Hf -4.58 1.57 0.10", "Se -2.60 0.24 1.36", "Se -4.73 -0.34 -1.75", "Hf -0.95 -5.13 -0.36", "Hf -2.82 -1.86 -0.76", "Se -0.73 -2.68 0.64", "Se -2.96 -4.17 -1.94"]}, "notes_on_the_results": {"doubts": ["The finer k-mesh moved r²SCAN+rVV10's binding energy from 3.73 to 3.46 eV, so it probably depends on the cell's size too. On that mesh the guest leaves a band partly filled, which at this coverage costs an energy that a lone atom wouldn't pay.", "The finer k-mesh moved r²SCAN+rVV10's barrier from 4.71 to 5.37 eV, so it probably depends on the cell's size too. On that mesh the guest leaves a band partly filled, which at this coverage costs an energy that a lone atom wouldn't pay."]}, "run_times": ["relaxation with r²SCAN+rVV10 in our DFT code (3 atoms): 8 s on 8 vCPUs (AMD EPYC).", "starting structures, relaxed by the learned potential PET-MAD-S 1.6 (48 atoms): 27 s on 4 vCPUs (AMD EPYC).", "r²SCAN+rVV10 relaxations in our DFT code, with searches for lower electronic states, 6 runs (48 to 49 atoms): 54 to 606 s each on 16 vCPUs (AMD EPYC, AMD EPYC 9755, Intel Xeon).", "a search for resting places and paths, by the learned potential PET-MAD-S 1.6 (49 atoms): 544 s on 8 vCPUs (AMD EPYC).", "r²SCAN+rVV10 climbing elastic band in our DFT code, with a search for lower electronic states at its top, 2 runs (49 atoms): 1,910 to 2,374 s each on 16 vCPUs (AMD EPYC 9755, Intel Xeon).", "single points in our DFT code, with searches for lower electronic states, by r²SCAN+rVV10, rev-vdW-DF2, RPBE, 4 runs (1 to 49 atoms): 79 to 1,417 s each on 16 vCPUs (AMD EPYC, Intel Xeon).", "HSE06+rVV10 single point in our DFT code, started from r²SCAN+rVV10's, with searches for lower electronic states, 2 runs (49 atoms): 46 to 57 s each on one H100.", "single points in our DFT code, with searches for lower electronic states, by r²SCAN+rVV10 (48 atoms): 162 s on 16 vCPUs (Intel Xeon).", "HSE06+rVV10 single point in our DFT code, started from r²SCAN+rVV10's, with searches for lower electronic states, 2 runs (1 to 48 atoms): 13 to 27 s each on one H200.", "r²SCAN+rVV10 relaxation of the solid metal in our DFT code (1 atoms): 110 s on 8 vCPUs (AMD EPYC)."]}